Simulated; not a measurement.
{"formula": "C15H12AuNO2", "space_group": "P-1", "property": "orbital make-up of the electronic states", "method": {"name": "r²SCAN+rVV10, with Löwdin's projections of the states", "program": "our DFT code", "known_error": "In our tests on 61 crystals, our DFT code and VASP agreed within 0.05 eV on a centre and 1 point on a share nine times in ten, but another choice of orbitals often changes a share by 10 to 60% of itself, and typically moves a centre by 0.1 eV, or by 0.3 for an early metal's d and 0.7 for a metal's p."}, "notes": ["Our DFT code projects the states on free atoms' orbitals, made orthogonal by Löwdin's method, and our own script averages over energy, so counts and shares are approximate.", "A shell's centre is the mean energy of the middle 80% of its filled states, over all its element's atoms, and its marks are the means around their 10% and 90% points. Its count includes its share of the bonds, so a formally empty shell has one too.", "Energies are from the valence-band top, and states are counted down to −12 eV. A shell may have gaps between its marks, so its centre is a mean and needn't be a level. Weight in a distant band can pull a mark far out, and the centre too.", "The shares of the highest filled and the lowest empty state are means over any states that are degenerate with them. Those within 0.3 eV can differ, since a flatter band nearby can outweigh that state.", "The rest of the states lies in shells that aren't named, such as most elements' outer s, or in no orbital, as between the atoms. Most metals' empty p shells aren't projected on, so their neighbours' counts and shares take in part of that weight.", "These states are calculated without spin–orbit coupling, which would split Au 5d.", "The remaining notes are on the crystal's structure and ground state.", "In a crystal of molecules, the gap in r²SCAN+rVV10 was typically 35 to 45% narrower than by G₀W₀ in our tests."], "caution": "Some of these results are doubtful; see the notes after them.", "values": {"filled_shells": {"N 2p": {"electrons_per_atom": 3.2, "centre_eV": -5.54, "lower_mark_eV": -10.8, "upper_mark_eV": -2.4}, "H 1s": {"electrons_per_atom": 0.7, "centre_eV": -5.55, "lower_mark_eV": -9.7, "upper_mark_eV": -2.7}, "Au 5d": {"electrons_per_atom": 9.5, "centre_eV": -2.32, "lower_mark_eV": -5.0, "upper_mark_eV": -1.3}, "C 2p": {"electrons_per_atom": 2.8, "centre_eV": -4.65, "lower_mark_eV": -9.2, "upper_mark_eV": -0.9}, "O 2p": {"electrons_per_atom": 4.4, "centre_eV": -3.84, "lower_mark_eV": -7.6, "upper_mark_eV": -1.2}}, "shares_within_0.3_eV_of_the_valence_band_top_percent": {"C 2p": 40, "Au 5d": 25, "O 2p": 2, "H 1s": 1, "the rest": 31}, "shares_within_0.3_eV_of_the_conduction_band_bottom_percent": {"C 2p": 72, "N 2p": 8, "O 2p": 4, "Au 5d": 1, "H 1s": 1, "the rest": 14}, "shares_of_the_highest_filled_state_percent": {"C 2p": 33, "Au 5d": 27, "O 2p": 2, "H 1s": 1, "the rest": 37}, "shares_of_the_lowest_empty_state_percent": {"C 2p": 73, "N 2p": 8, "O 2p": 4, "H 1s": 1, "Au 5d": 1, "the rest": 14}}, "structure": {"cell": {"a": 5.975, "b": 6.816, "c": 15.655, "alpha": 97.02, "beta": 92.99, "gamma": 89.79}, "sites": [["N", "2i", 0.063, 0.2657, 0.3949], ["H", "2i", 0.1179, 0.186, 0.7484], ["H", "2i", 0.0742, 0.7945, 0.3926], ["H", "2i", 0.1347, 0.323, 0.2368], ["H", "2i", 0.1368, 0.7594, 0.8893], ["H", "2i", 0.2185, 0.0746, 0.0041], ["H", "2i", 0.2292, 0.3343, 0.0384], ["H", "2i", 0.3414, 0.8744, 0.5958], ["H", "2i", 0.3489, 0.4516, 0.7344], ["H", "2i", 0.3896, 0.0416, 0.2787], ["H", "2i", 0.4518, 0.2192, 0.9788], ["H", "2i", 0.4612, 0.5763, 0.1257], ["H", "2i", 0.5067, 0.9031, 0.8672], ["Au", "2i", 0.4212, 0.3203, 0.5488], ["C", "2i", 0.029, 0.7385, 0.7556], ["C", "2i", 0.0555, 0.7192, 0.0931], ["C", "2i", 0.0508, 0.7561, 0.2552], ["C", "2i", 0.0903, 0.7718, 0.6737], ["C", "2i", 0.1591, 0.6981, 0.1792], ["C", "2i", 0.1616, 0.7443, 0.3348], ["C", "2i", 0.1806, 0.7851, 0.8252], ["C", "2i", 0.2012, 0.292, 0.4503], ["C", "2i", 0.2725, 0.218, 0.988], ["C", "2i", 0.2997, 0.8489, 0.6602], ["C", "2i", 0.3762, 0.6224, 0.1843], ["C", "2i", 0.3894, 0.864, 0.8126], ["C", "2i", 0.3822, 0.6726, 0.3416], ["C", "2i", 0.4488, 0.8951, 0.7306], ["C", "2i", 0.4829, 0.608, 0.2639], ["O", "2i", 0.1662, 0.2542, 0.9068], ["O", "2i", 0.1605, 0.7146, 0.0281]], "relaxed_in": "r²SCAN+rVV10", "starting_structure": "a measured one from the Crystallography Open Database"}, "ground_state": {"method": "r²SCAN+rVV10", "program": "our DFT code", "energy_above_hull_meV_per_atom": 263, "magnetic_order": "none"}, "notes_on_the_results": {"notes": ["What a shell has below the lowest energy that is counted, as in the 2s bands of N, O and F, is left out, so its count can be short. That limit may run through a band here, so the marks and centres of N 2p may depend on it.", "The remaining notes are on the crystal's structure and ground state.", "Its volume ends 6% smaller than in the measured structure from which it began. The calculation leaves out thermal and zero-point expansion."]}, "run_times": {"this_property": ["Our DFT code, r²SCAN+rVV10 single point with density of states (62 atoms, 60 k-points, 320-point k-mesh for the density of states): 2.1 min on 16 vCPUs (AMD EPYC)."]}}